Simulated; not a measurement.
{"formula": "MgAg6Ge", "space_group": "P4/mmm", "property": "Bader charges", "method": {"name": "r²SCAN, with Bader's analysis of the density", "program": "our DFT code", "known_error": "In our tests on over 100 crystals, our DFT code's and VASP's mean charges of an element differed by 0.01 e in the median, and by about 0.3 e at most, in perchlorates, where our DFT code's match a calculation with all the electrons."}, "notes": ["A Bader charge is not an oxidation state: in a salt it's usually smaller, and in an alloy it also counts how the atoms share the space.", "Our own script averages the atoms' charges, and gives any maximum of the density on a bond between two like atoms of a non-metal or metalloid to those atoms.", "Electrons between the atoms, as in an electride, count as an atom's unless the density has a maximum there."], "values": {"mean_charges_e": {"Mg": 1.56, "Ag": -0.25, "Ge": -0.05}, "mean_basin_volumes_Å3": {"Mg": 6.2, "Ag": 19.2, "Ge": 18.1}}, "structure": {"cell": {"a": 5.772, "c": 4.179}, "sites": [["Mg", "1a", 0, 0, 0], ["Ag", "2f", 0, 0.5, 0], ["Ag", "4k", 0.2495, 0.2495, 0.5], ["Ge", "1c", 0.5, 0.5, 0]], "relaxed_in": "r²SCAN", "starting_structure": "a calculated one from the Alexandria database"}, "ground_state": {"method": "r²SCAN", "program": "our DFT code", "energy_above_hull_meV_per_atom": 83, "magnetic_order": "none"}, "run_times": {"this_property": ["Our DFT code, r²SCAN single point with Bader charges (8 atoms, 576 k-points): 22 s on 4 vCPUs (AMD EPYC)."]}}